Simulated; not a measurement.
{"formula": "Na4ScPa3Te8", "space_group": "R-3m", "property": "electric field gradients and quadrupole couplings", "method": {"name": "r²SCAN+rVV10", "program": "dft", "known_error": "In our tests on 74 crystals, none a known magnet or with a U, 83 quadrupole couplings lay typically 10% from the measured ones, but small ones can be far off, and in four salts with nearly degenerate d orbitals Fe's Mössbauer splittings were mostly 1.6 to 3 times too large."}, "notes": ["The gradients are for atoms at rest. Vzz is the tensor's principal value of largest size. A coupling is the size of eQVzz/h, for the isotope's tabulated quadrupole moment Q (Stone, IAEA, INDC(NDS)-0833, 2021). A site's number counts its element's sites in the structure's order.", "Spin–orbit coupling is left out, which can move the gradients at and beside Pa and Te. In our tests it moved some heavy elements' by next to nothing, and Bi's in Bi₂Se₃ by over half.", "The gradients are those of the magnetic state, whose order, uneven filling of the orbitals or slight distortion can give a site a gradient or an asymmetry that the structure's symmetry forbids. Where it makes a site's atoms differ, the largest is given. An NQR line leaves out the hyperfine field of that order, which would split it.", "The remaining notes are on the crystal's structure and ground state.", "Few compounds of Pa have been made, so a missing competing phase is likelier than usual.", "A partly filled 5f shell has several states in r²SCAN, and a calculation can end in one that is up to 0.1 eV per atom above the lowest, with another gap and another ranking of the magnetic orders. In our tests, r²SCAN's volumes for metals with moments on uranium, plutonium or americium ran from 6% too small to 15% too large.", "The ground state's moments on protactinium are the spins alone, without the orbital moments that spin–orbit coupling brings. The real moments on protactinium, and their order, may be quite different, and in many such metals they vanish.", "The ground state's band edges weren't searched for again with spin–orbit coupling, so its gap with that may be too wide. The ground state's two gaps alone don't show whether spin–orbit coupling has inverted the bands.", "r²SCAN+rVV10 can choose the wrong magnetic order, or give one to a crystal that really has none."], "caution": "The crystal's structure or ground state is in some doubt; see the notes after the results.", "values": {"sites": {"Na1": {"Vzz_1e21_V_per_m2": -0.126, "asymmetry": 0.0, "Vzz_axis": "along c", "isotope": "23Na", "quadrupole_coupling_size_MHz": 0.317, "highest_NQR_line_MHz": 0.159}, "Na2": {"Vzz_1e21_V_per_m2": 0.133, "asymmetry": 0.66, "Vzz_axis": "at right angles to c", "isotope": "23Na", "quadrupole_coupling_size_MHz": 0.335, "highest_NQR_line_MHz": 0.179}, "Sc": {"Vzz_1e21_V_per_m2": -0.6, "asymmetry": 0.0, "isotope": "45Sc", "quadrupole_coupling_size_MHz": 3.17, "highest_NQR_line_MHz": 0.68}, "Pa": {"Vzz_1e21_V_per_m2": null}, "Te1": {"Vzz_1e21_V_per_m2": -1.05, "asymmetry": 0.0}, "Te2": {"Vzz_1e21_V_per_m2": 9.2, "asymmetry": 0.17}}}, "structure": {"cell": {"a": 8.625, "c": 22.883}, "sites": [["Na", "3a", 0, 0, 0], ["Na", "9e", 0.5, 0, 0], ["Sc", "3b", 0, 0, 0.5], ["Pa", "9d", 0.5, 0, 0.5], ["Te", "6c", 0, 0, 0.2493], ["Te", "18h", 0.1596, 0.8404, 0.5788]], "relaxed_in": "r²SCAN+rVV10", "starting_structure": "a calculated one from the Alexandria database"}, "ground_state": {"method": "r²SCAN+rVV10", "program": "dft", "energy_above_hull_meV_per_atom": 15, "magnetic_order": "antiferromagnetic"}, "notes_on_the_results": {"notes": ["In 10²¹ V/m², Vzz comes out as −13.9 (asymmetry 0.09) at Pa. That isn't given as a value, since the f shell may be partly filled, and this calculation can't be relied on for which of its orbitals are filled.", "The remaining notes are on the crystal's structure and ground state.", "In r²SCAN+rVV10, a gap as narrow as this crystal's is often half the real one, or less."]}, "run_times": {"this_property": ["r²SCAN+rVV10 single point with electric field gradients, 2 runs (32 atoms, spin-polarised): 4.0 min (64 k-points) and 6.5 min (108 k-points) on 16 vCPUs (Intel Xeon)."]}}